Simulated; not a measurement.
{"formula": "Li", "space_group": "Im-3m", "property": "sound speeds, the Debye temperature, and rough estimates of the thermal conductivity", "method": {"name": "Christoffel's equation for sound, starting from the crystal as relaxed in optB86b-vdW", "program": "VASP 6.6.1", "run_in": "optB86b-vdW", "by_quantity": ["Debye temperature, longitudinal speed of sound, transverse speed of sound: optB86b-vdW, from the elastic constants"], "in_general": "The elastic constants, from strained cells in the ground state's own method, give the speeds and the Debye temperature. Cahill's model gives the conductivity of a glass, and Slack's formula a rough one for the crystal, with no scattering calculated and the anharmonicity guessed from Poisson's ratio. In our test on 51 measured crystals, with r²SCAN's elastic constants, Slack's was typically off by a factor of 2.6, either way. The ground state's own program gives the stresses. Our own scripts fit the elastic constants to them, and apply the published formulas."}, "structure": {"cell": {"a": 3.442}, "sites": [["Li", "2a", 0, 0, 0]], "relaxed_in": "optB86b-vdW", "starting_structure": "a measured one from the Crystallography Open Database"}, "values": {"longitudinal_sound_speed_of_a_polycrystal_in_km/s": 5.86, "shear_sound_speed_of_a_polycrystal_in_km/s": 2.81, "Debye_mean_of_the_sound_speeds_in_km/s": 2.78, "highest_sound_speed_in_any_direction_in_km/s": 7.1, "lowest_sound_speed_in_any_direction_in_km/s": 1.19, "acoustic_impedance_of_a_polycrystal_in_MRayl": 3.3, "Debye_temperature_from_the_elastic_constants_in_K": 303, "least_lattice_thermal_conductivity_at_300_K_by_Cahill's_model_in_W/(m_K)": 0.77, "lattice_thermal_conductivity_at_300_K_by_Slack's_formula_in_W/(m_K)": null}, "notes_on_the_results": {"notes": ["Sound, from the elastic constants by VASP's optB86b-vdW: in a polycrystal 5.86 km/s lengthwise and 2.81 in shear, from a bulk modulus of 13.5 GPa, a shear modulus of 4.5 GPa and a density of 0.57 g/cm³. Its acoustic impedance is 3.3 MRayl.", "The three waves' speeds in km/s are 5.07, 4.47 and 4.47 along a. Over all directions they range from 1.19 to 7.10.", "Debye temperature: 303 K, from a mean speed of 2.78 km/s, which is over the single crystal's directions and weights the slowest waves most.", "Cahill's model gives 0.77 W/(m K) at 300 K for the conductivity that its lattice would have as a glass, which is roughly the least that it could have.", "In optB86b-vdW it is a metal, whose electrons carry and scatter heat, so Slack's estimate is left out."]}, "run_times": {"this_calculation": ["The learned potential PET-OMat, finite-difference Hessian to precondition DFT's relaxation, 2 runs (1 atom): 1 s each on 4 vCPUs (AMD EPYC).", "VASP, optB86b-vdW relaxation in a fixed cell for the elastic constants, 2 runs (1 atom, 27×27×27 k-mesh, 1 step): 79 to 83 s each on 4 vCPUs (AMD EPYC).", "Together these used 11 vCPU-minutes."]}}